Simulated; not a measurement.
{"series": "On amorphous AlF₃, one Al atom takes 3 of an anionic ligand in exchange for the surface's halide", "what_changes": "the ligand", "about": "These values are gathered from the members' own records, and the series may have further members that aren't given here. A pair of members is compared in the methods that have both. The methods disagree on it if two put it in opposite orders, each by more than any stated margin, and it's otherwise too close to tell if one is within that margin. Signs are counted likewise. A percentage is null where the mean size is within the margin. Agreement between methods doesn't show that they're right.", "quantities": [{"quantity": "the energy to take up the last ligand from its acid, in eV", "methods_and_checks": ["A model of a step in thermal atomic layer etching. Materials and reagents are varied systematically, so this pair needn't be a known or workable etch. Each value is the energy of its equation's right side less the left, so a large positive one is a very unfavourable step. What isn't in square brackets is a gas. Each gas is the one written molecule, though some would condense or form dimers, as those of Al and Ga do strongly. Plane-wave PAW DFT, with no zero-point terms. Learned potentials proposed the structures, r²SCAN+rVV10 converged them, and any other method is a single point on those. RPBE has no dispersion term, so can put a state that dispersion binds, as it does a large adsorbed molecule, far too high. This sort missed our check against the temperatures at which chlorosilanes and TiCl₄ begin to etch fluoride powders, which tests only an order. Over 17 cases, the energy of an atom's whole removal from one flat face in r²SCAN+rVV10 put 28 of 38 like pairs (74%) in the measured order, where the mark was 75% and chance gives 50%. Those cases rest on seven slabs, and no other ligand or sort of surface was tested. With two or more ligands on the atom, one search alone can miss a far lower form. "], "members": [{"member": "Br", "note": "[Al with 2 Br] + HBr → [Al with 3 Br] + HF. By a learned potential, the surface with 3 Br on its Al atom and 3 F fewer is metastable by about 0.8 eV. Its own record lists a doubt.", "r²SCAN+rVV10": 1.18, "HSE06-D3(BJ)": 0.94, "rev-vdW-DF2": 1.12, "RPBE": 1.27, "ωB97M-V": 1.11}, {"member": "CH₃", "note": "[Al with 2 CH₃] + CH₄ → [Al with 3 CH₃] + HF. By a learned potential, the surface with 3 CH₃ on its Al atom and 3 F fewer is metastable by about 0.8 eV. Its own record lists a doubt.", "r²SCAN+rVV10": 3.01, "HSE06-D3(BJ)": 2.82, "rev-vdW-DF2": 2.87, "RPBE": 2.98, "ωB97M-V": 2.94}, {"member": "Cl", "note": "[Al with 2 Cl] + HCl → [Al with 3 Cl] + HF. By a learned potential, the surface with 3 Cl on its Al atom and 3 F fewer is metastable by about 0.4 eV. Its own record lists a doubt.", "r²SCAN+rVV10": 0.91, "HSE06-D3(BJ)": 0.74, "rev-vdW-DF2": 0.86, "RPBE": 0.98, "ωB97M-V": 0.86}, {"member": "C₂H₅", "note": "No reliable value was found."}, {"member": "H", "note": "[Al with 2 H] + H₂ → [Al with 3 H] + HF. Its own record lists a doubt.", "r²SCAN+rVV10": 2.35, "HSE06-D3(BJ)": 2.09, "rev-vdW-DF2": 2.14, "RPBE": 1.87, "ωB97M-V": 2.26}, {"member": "HCOO", "note": "[Al with 2 HCOO] + HCOOH → [Al with 3 HCOO] + HF. With 2 HCOO, 1 of the surface's own F has gone to a new site, and that state's energy includes this, on which the methods can differ much. With 3 HCOO, 1 of the surface's own F has gone to a new site, and that state's energy includes this, on which the methods can differ much. Its own record lists a doubt.", "r²SCAN+rVV10": 0.58, "HSE06-D3(BJ)": 0.54, "rev-vdW-DF2": 0.59, "RPBE": 1.0, "ωB97M-V": 0.52}, {"member": "I", "note": "[Al with 2 I] + HI → [Al with 3 I] + HF. With 3 I, 1 of the surface's own F has gone to a new site, and that state's energy includes this, on which the methods can differ much. By a learned potential, the surface with 3 I on its Al atom and 3 F fewer is metastable by about 1.1 eV. Its own record lists a doubt.", "r²SCAN+rVV10": 1.59, "HSE06-D3(BJ)": 1.16, "rev-vdW-DF2": 1.38, "RPBE": 1.13, "ωB97M-V": 1.52}, {"member": "Me₂amd", "note": "[Al with 2 Me₂amd] + H(Me₂amd) → [Al with 3 Me₂amd] + HF. With 2 Me₂amd, 1 of the surface's own F has gone to a new site, and that state's energy includes this, on which the methods can differ much. With 3 Me₂amd, the Al atom has moved 3.0 Å from its site, and is already partly removed. Me₂amd is N,N'-dimethylacetamidinate. By a learned potential, the surface with 3 Me₂amd on its Al atom and 3 F fewer is metastable by about 1.2 eV. Its own record lists a doubt.", "r²SCAN+rVV10": 1.5, "HSE06-D3(BJ)": 1.31, "rev-vdW-DF2": 1.3, "RPBE": 1.81, "ωB97M-V": 1.34}, {"member": "NMe₂", "note": "[Al with 2 NMe₂] + HNMe₂ → [Al with 3 NMe₂] + HF. With 2 NMe₂, 1 of the surface's own F has gone to a new site, and that state's energy includes this, on which the methods can differ much. With 3 NMe₂, 1 of the surface's own F has gone to a new site, and that state's energy includes this, on which the methods can differ much. NMe₂ is dimethylamide. Its own record lists a doubt.", "r²SCAN+rVV10": 1.59, "HSE06-D3(BJ)": 1.42, "rev-vdW-DF2": 1.35, "RPBE": 1.38, "ωB97M-V": 1.48}, {"member": "acac", "note": "No reliable value was found."}, {"member": "hfac", "note": "[Al with 2 hfac] + Hhfac → [Al with 3 hfac] + HF. With 3 hfac, the Al atom has moved 2.3 Å from its site, and is already partly removed. hfac is hexafluoroacetylacetonate. Its own record lists a doubt.", "r²SCAN+rVV10": 0.6, "HSE06-D3(BJ)": 0.72, "rev-vdW-DF2": 0.71, "RPBE": 1.63, "ωB97M-V": 0.57}], "agreement": {"margin": 0.03, "all methods but RPBE": {"on_each_member's_sign": {"agree": 9, "disagree": 0}, "on_each_pair's_order": {"agree": 32, "disagree": 2, "too_close_to_tell": 2}}, "all methods": {"on_each_member's_sign": {"agree": 9, "disagree": 0}, "on_each_pair's_order": {"agree": 26, "disagree": 8, "too_close_to_tell": 2}}, "HSE06-D3(BJ) against r²SCAN+rVV10": {"on_each_member's_sign": {"agree": 9, "disagree": 0}, "on_each_pair's_order": {"agree": 32, "disagree": 1, "too_close_to_tell": 3}, "mean_difference": -0.174, "mean_absolute_difference_as_percent_of_the_mean_size": 13.6, "mean_absolute_difference_in_changes_between_members_as_percent_of_their_mean_size": 18.0}, "rev-vdW-DF2 against r²SCAN+rVV10": {"on_each_member's_sign": {"agree": 9, "disagree": 0}, "on_each_pair's_order": {"agree": 34, "disagree": 0, "too_close_to_tell": 2}, "mean_difference": -0.11, "mean_absolute_difference_as_percent_of_the_mean_size": 9.2, "mean_absolute_difference_in_changes_between_members_as_percent_of_their_mean_size": 15.1}, "ωB97M-V against r²SCAN+rVV10": {"on_each_member's_sign": {"agree": 9, "disagree": 0}, "on_each_pair's_order": {"agree": 34, "disagree": 0, "too_close_to_tell": 2}, "mean_difference": -0.0789, "mean_absolute_difference_as_percent_of_the_mean_size": 5.3, "mean_absolute_difference_in_changes_between_members_as_percent_of_their_mean_size": 4.5}, "RPBE against r²SCAN+rVV10": {"on_each_member's_sign": {"agree": 9, "disagree": 0}, "on_each_pair's_order": {"agree": 26, "disagree": 7, "too_close_to_tell": 3}, "mean_difference": 0.0822, "mean_absolute_difference_as_percent_of_the_mean_size": 23.3, "mean_absolute_difference_in_changes_between_members_as_percent_of_their_mean_size": 58.8}}}, {"quantity": "the energy for the atom to leave with its ligands, in eV", "methods_and_checks": ["A model of a step in thermal atomic layer etching. Materials and reagents are varied systematically, so this pair needn't be a known or workable etch. Each value is the energy of its equation's right side less the left, so a large positive one is a very unfavourable step. What isn't in square brackets is a gas. Each gas is the one written molecule, though some would condense or form dimers, as those of Al and Ga do strongly. Plane-wave PAW DFT, with no zero-point terms. Learned potentials proposed the structures, r²SCAN+rVV10 converged them, and any other method is a single point on those. RPBE has no dispersion term, so can put a state that dispersion binds, as it does a large adsorbed molecule, far too high. This sort missed our check against the temperatures at which chlorosilanes and TiCl₄ begin to etch fluoride powders, which tests only an order. Over 17 cases, the energy of an atom's whole removal from one flat face in r²SCAN+rVV10 put 28 of 38 like pairs (74%) in the measured order, where the mark was 75% and chance gives 50%. Those cases rest on seven slabs, and no other ligand or sort of surface was tested. With two or more ligands on the atom, one search alone can miss a far lower form. "], "members": [{"member": "Br", "note": "[Al with 3 Br] → [vacancy] + AlBr₃. By a learned potential, the surface with 3 Br on its Al atom and 3 F fewer is metastable by about 0.8 eV. Its own record lists a doubt.", "r²SCAN+rVV10": 2.99, "HSE06-D3(BJ)": 2.83, "rev-vdW-DF2": 2.45, "RPBE": 0.84, "ωB97M-V": 2.95}, {"member": "CH₃", "note": "[Al with 3 CH₃] → [vacancy] + Al(CH₃)₃. By a learned potential, the surface with 3 CH₃ on its Al atom and 3 F fewer is metastable by about 0.8 eV. Its own record lists a doubt.", "r²SCAN+rVV10": 2.34, "HSE06-D3(BJ)": 2.03, "rev-vdW-DF2": 1.79, "RPBE": 0.11, "ωB97M-V": 2.22}, {"member": "Cl", "note": "[Al with 3 Cl] → [vacancy] + AlCl₃. By a learned potential, the surface with 3 Cl on its Al atom and 3 F fewer is metastable by about 0.4 eV. Its own record lists a doubt.", "r²SCAN+rVV10": 3.34, "HSE06-D3(BJ)": 3.09, "rev-vdW-DF2": 2.79, "RPBE": 1.24, "ωB97M-V": 3.26}, {"member": "C₂H₅", "note": "[Al with 3 C₂H₅] → [vacancy] + Al(C₂H₅)₃. With 3 C₂H₅, a ligand is mainly bonded to a neighbouring Al atom. By a learned potential, the surface with 3 C₂H₅ on its Al atom and 3 F fewer is metastable by about 0.8 eV. Its own record lists a doubt.", "r²SCAN+rVV10": 2.49, "HSE06-D3(BJ)": 2.12, "rev-vdW-DF2": 1.85, "ωB97M-V": 2.39}, {"member": "H", "note": "[Al with 3 H] → [vacancy] + AlH₃. Its own record lists a doubt.", "r²SCAN+rVV10": 3.28, "HSE06-D3(BJ)": 3.03, "rev-vdW-DF2": 2.9, "RPBE": 2.02, "ωB97M-V": 3.1}, {"member": "HCOO", "note": "[Al with 3 HCOO] → [vacancy] + Al(HCOO)₃. With 3 HCOO, 1 of the surface's own F has gone to a new site, and that state's energy includes this, on which the methods can differ much. Its own record lists a doubt.", "r²SCAN+rVV10": 4.61, "HSE06-D3(BJ)": 4.23, "rev-vdW-DF2": 3.94, "RPBE": 1.84, "ωB97M-V": 4.55}, {"member": "I", "note": "[Al with 3 I] → [vacancy] + AlI₃. With 3 I, 1 of the surface's own F has gone to a new site, and that state's energy includes this, on which the methods can differ much. By a learned potential, the surface with 3 I on its Al atom and 3 F fewer is metastable by about 1.1 eV. Its own record lists a doubt.", "r²SCAN+rVV10": 2.54, "HSE06-D3(BJ)": 2.61, "rev-vdW-DF2": 2.18, "RPBE": 0.89, "ωB97M-V": 2.56}, {"member": "Me₂amd", "note": "[Al with 3 Me₂amd] → [vacancy] + Al(Me₂amd)₃. With 3 Me₂amd, the Al atom has moved 3.0 Å from its site, and is already partly removed. By a learned potential, the surface with 3 Me₂amd on its Al atom and 3 F fewer is metastable by about 1.2 eV. Its own record lists a doubt.", "r²SCAN+rVV10": 3.79, "HSE06-D3(BJ)": 3.57, "rev-vdW-DF2": 3.29, "RPBE": 0.54, "ωB97M-V": 3.97}, {"member": "NMe₂", "note": "[Al with 3 NMe₂] → [vacancy] + Al(NMe₂)₃. With 3 NMe₂, 1 of the surface's own F has gone to a new site, and that state's energy includes this, on which the methods can differ much. Its own record lists a doubt.", "r²SCAN+rVV10": 4.3, "HSE06-D3(BJ)": 4.0, "rev-vdW-DF2": 3.74, "RPBE": 1.44, "ωB97M-V": 4.31}, {"member": "acac", "note": "No reliable value was found."}, {"member": "hfac", "note": "[Al with 3 hfac] → [vacancy] + Al(hfac)₃. With 3 hfac, the Al atom has moved 2.3 Å from its site, and is already partly removed. Its own record lists a doubt.", "r²SCAN+rVV10": 2.88, "HSE06-D3(BJ)": 2.24, "rev-vdW-DF2": 2.13, "RPBE": -0.76, "ωB97M-V": 2.75}]}, {"quantity": "the energy of the whole removal from this site, in eV", "methods_and_checks": ["A model of a step in thermal atomic layer etching. Materials and reagents are varied systematically, so this pair needn't be a known or workable etch. Each value is the energy of its equation's right side less the left, so a large positive one is a very unfavourable step. What isn't in square brackets is a gas. Each gas is the one written molecule, though some would condense or form dimers, as those of Al and Ga do strongly. Plane-wave PAW DFT, with no zero-point terms. Learned potentials proposed the structures, r²SCAN+rVV10 converged them, and any other method is a single point on those. RPBE has no dispersion term, so can put a state that dispersion binds, as it does a large adsorbed molecule, far too high. This sort missed our check against the temperatures at which chlorosilanes and TiCl₄ begin to etch fluoride powders, which tests only an order. Over 17 cases, the energy of an atom's whole removal from one flat face in r²SCAN+rVV10 put 28 of 38 like pairs (74%) in the measured order, where the mark was 75% and chance gives 50%. Those cases rest on seven slabs, and no other ligand or sort of surface was tested. With two or more ligands on the atom, one search alone can miss a far lower form. "], "members": [{"member": "Br", "note": "[surface] + 3 HBr → [vacancy] + AlBr₃ + 3 HF. Its own record lists a doubt.", "r²SCAN+rVV10": 5.06, "HSE06-D3(BJ)": 4.32, "rev-vdW-DF2": 4.42, "RPBE": 3.02, "ωB97M-V": 4.85}, {"member": "CH₃", "note": "[surface] + 3 CH₄ → [vacancy] + Al(CH₃)₃ + 3 HF. Its own record lists a doubt.", "r²SCAN+rVV10": 10.36, "HSE06-D3(BJ)": 9.51, "rev-vdW-DF2": 9.42, "RPBE": 8.03, "ωB97M-V": 9.98}, {"member": "Cl", "note": "[surface] + 3 HCl → [vacancy] + AlCl₃ + 3 HF. Its own record lists a doubt.", "r²SCAN+rVV10": 5.06, "HSE06-D3(BJ)": 4.4, "rev-vdW-DF2": 4.41, "RPBE": 3.05, "ωB97M-V": 4.86}, {"member": "C₂H₅", "note": "[surface] + 3 C₂H₆ → [vacancy] + Al(C₂H₅)₃ + 3 HF. Its own record lists a doubt.", "r²SCAN+rVV10": 10.66, "HSE06-D3(BJ)": 9.8, "rev-vdW-DF2": 9.68, "RPBE": 8.42, "ωB97M-V": 10.28}, {"member": "H", "note": "[surface] + 3 H₂ → [vacancy] + AlH₃ + 3 HF. Its own record lists a doubt.", "r²SCAN+rVV10": 9.74, "HSE06-D3(BJ)": 8.75, "rev-vdW-DF2": 8.79, "RPBE": 7.23, "ωB97M-V": 9.25}, {"member": "HCOO", "note": "[surface] + 3 HCOOH → [vacancy] + Al(HCOO)₃ + 3 HF. Its own record lists a doubt.", "r²SCAN+rVV10": 4.18, "HSE06-D3(BJ)": 3.77, "rev-vdW-DF2": 3.7, "RPBE": 2.81, "ωB97M-V": 4.01}, {"member": "I", "note": "[surface] + 3 HI → [vacancy] + AlI₃ + 3 HF. Its own record lists a doubt.", "r²SCAN+rVV10": 5.35, "HSE06-D3(BJ)": 4.49, "rev-vdW-DF2": 4.7, "RPBE": 3.25, "ωB97M-V": 5.17}, {"member": "Me₂amd", "note": "[surface] + 3 H(Me₂amd) → [vacancy] + Al(Me₂amd)₃ + 3 HF. Its own record lists a doubt.", "r²SCAN+rVV10": 5.33, "HSE06-D3(BJ)": 4.66, "rev-vdW-DF2": 4.61, "RPBE": 3.98, "ωB97M-V": 5.14}, {"member": "NMe₂", "note": "[surface] + 3 HNMe₂ → [vacancy] + Al(NMe₂)₃ + 3 HF. Its own record lists a doubt.", "r²SCAN+rVV10": 7.57, "HSE06-D3(BJ)": 6.91, "rev-vdW-DF2": 6.71, "RPBE": 5.82, "ωB97M-V": 7.28}, {"member": "acac", "note": "[surface] + 3 Hacac → [vacancy] + Al(acac)₃ + 3 HF. Its own record lists a doubt.", "r²SCAN+rVV10": 3.18, "HSE06-D3(BJ)": 2.76, "rev-vdW-DF2": 2.78, "RPBE": 2.22, "ωB97M-V": 2.86}, {"member": "hfac", "note": "[surface] + 3 Hhfac → [vacancy] + Al(hfac)₃ + 3 HF. Its own record lists a doubt.", "r²SCAN+rVV10": 2.84, "HSE06-D3(BJ)": 2.47, "rev-vdW-DF2": 2.47, "RPBE": 1.97, "ωB97M-V": 2.61}], "agreement": {"margin": 0.03, "all methods but RPBE": {"on_each_member's_sign": {"agree": 11, "disagree": 0}, "on_each_pair's_order": {"agree": 53, "disagree": 1, "too_close_to_tell": 1}}, "all methods": {"on_each_member's_sign": {"agree": 11, "disagree": 0}, "on_each_pair's_order": {"agree": 53, "disagree": 1, "too_close_to_tell": 1}}, "HSE06-D3(BJ) against r²SCAN+rVV10": {"on_each_member's_sign": {"agree": 11, "disagree": 0}, "on_each_pair's_order": {"agree": 53, "disagree": 0, "too_close_to_tell": 2}, "mean_difference": -0.681, "mean_absolute_difference_as_percent_of_the_mean_size": 10.8, "mean_absolute_difference_in_changes_between_members_as_percent_of_their_mean_size": 7.4}, "rev-vdW-DF2 against r²SCAN+rVV10": {"on_each_member's_sign": {"agree": 11, "disagree": 0}, "on_each_pair's_order": {"agree": 53, "disagree": 0, "too_close_to_tell": 2}, "mean_difference": -0.695, "mean_absolute_difference_as_percent_of_the_mean_size": 11.0, "mean_absolute_difference_in_changes_between_members_as_percent_of_their_mean_size": 8.0}, "ωB97M-V against r²SCAN+rVV10": {"on_each_member's_sign": {"agree": 11, "disagree": 0}, "on_each_pair's_order": {"agree": 53, "disagree": 0, "too_close_to_tell": 2}, "mean_difference": -0.276, "mean_absolute_difference_as_percent_of_the_mean_size": 4.4, "mean_absolute_difference_in_changes_between_members_as_percent_of_their_mean_size": 3.7}, "RPBE against r²SCAN+rVV10": {"on_each_member's_sign": {"agree": 11, "disagree": 0}, "on_each_pair's_order": {"agree": 53, "disagree": 0, "too_close_to_tell": 2}, "mean_difference": -1.78, "mean_absolute_difference_as_percent_of_the_mean_size": 28.2, "mean_absolute_difference_in_changes_between_members_as_percent_of_their_mean_size": 20.2}}}]}